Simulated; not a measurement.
{"formula": "FePO4", "space_group": "Pna2_1", "property": "refractive index and optical absorption", "method": {"name": "r²SCAN+U by independent particles, moved to HSE06's gap, without excitons, local fields, phonons or spin–orbit coupling", "program": "dft", "known_error": "We have no test on magnets, and in our tests on 54 other crystals with direct gaps over 1.2 eV, it missed the refractive index measured below the gap by 3% on average."}, "notes": ["In a magnet one shift for all transitions is crude, and those within an ion's own shell, which colour many such crystals, are missing.", "The onsets share the error of HSE06's gap. In our tests on 44 magnetic insulators of 3d metals, HSE06 missed the measured gap, mostly an edge of absorption, by 0.7 eV on average, and was usually too wide.", "Coordinates of k are in the reciprocal axes of the conventional cell.", "The remaining notes are on the crystal's structure and ground state.", "In our tests on oxides, the gap in r²SCAN with a U missed measured ones by 0.5 eV on average, and was about as often too wide as too narrow.", "r²SCAN+U can choose the wrong magnetic order, or give one to a crystal that really has none."], "caution": "The crystal's structure or ground state is in some doubt; see the notes after the results.", "structure": {"cell": {"a": 10.32, "b": 5.142, "c": 7.138}, "sites": [["Fe", "4a", 0.1534, 0.188, 0], ["P", "4a", 0.0947, 0.686, 0.2493], ["O", "4a", 0.0477, 0.2571, 0.7935], ["O", "4a", 0.1118, 0.3956, 0.2054], ["O", "4a", 0.1365, 0.8421, 0.0764], ["O", "4a", 0.177, 0.7568, 0.4211]], "relaxed_in": "r²SCAN+U (U = 2.5 eV on Fe)", "starting_structure": "a calculated one from the Alexandria database"}, "values": {"refractive_index_at_long_wavelengths": 1.63, "electronic_permittivity": 2.67, "refractive_index_at_589_nm": 1.67, "refractive_index_at_589_nm_by_polarisation": {"along a": 1.67, "along b": 1.67, "along c": 1.68}, "birefringence_at_long_wavelengths": 0.01, "birefringence_at_589_nm": 0.011, "abbe_number": 23, "onset_of_direct_absorption_at_1_per_μm_eV": 4.38, "onset_above_band_gap_eV": 0.0, "onset_of_direct_absorption_at_10_per_μm_eV": 4.49, "direct_absorption_at_589_nm_per_μm": 0, "efficiency_of_an_ideal_solar_cell_0.5_μm_thick_by_direct_absorption_percent": 0.0}, "measured": ["Measured on FePO4 (heterosite, Pnma): refractive index 1.89 (at 589 nm, middle principal value, natural mineral, may contain Mn).", "Measured on FePO4 (heterosite, Pnma): refractive index 1.91 (at 589 nm, greatest principal value, natural mineral, may contain Mn).", "Measured on FePO4 (phase not stated): refractive index 1.77 (at 589 nm, greatest principal value).", "Measured on FePO4 (phase not stated): refractive index 1.75 (at 589 nm, middle principal value)."], "ground_state": {"method": "r²SCAN+U", "program": "dft", "energy_above_hull_meV_per_atom": 27, "magnetic_order": "antiferromagnetic"}, "notes_on_the_results": {"notes": ["Every transition is moved up by 1.19 eV, which makes the least direct gap 4.38 eV, as in HSE06. That is also its band gap.", "The transition across r²SCAN+U's least direct gap, at the zone-boundary point k = (0, 0.5, 0), is weak: its Kane energy 2|p|²/m is 0.12 eV, as a mean over polarisations (0.06 along a, 0.00 along b and 0.29 along c). No transition at that point up to 3.0 eV higher has a mean Kane energy of 1 eV.", "The polarisations' onsets lie close together: their spread, from where one reaches 1 per μm to where all do, is 0.04 eV.", "Up to 11 eV, the mean ε₂, smoothed by 0.1 eV, has peaks of 2.7 at 5.1 eV, 1.5 at 6.8 eV and 1.6 at 10.4 eV.", "The remaining notes are on the crystal's structure and ground state.", "The crystal lies 27 meV per atom above another structure of this formula, one from the Materials Project in space group P-1.", "Another structure of this formula, a measured one (COD 1518115) in space group P3_121, lies 10 meV per atom below the crystal."]}, "run_times": {"this_property": ["HSE06 single point with band energies (24 atoms, 18 k-points, bands at 9 k-points, spin-polarised): 86 s on 16 vCPUs (Intel Xeon).", "r²SCAN+U single point with independent-particle optics (24 atoms, 108 k-points, 188 bands, k·p interpolation between the k-points, spin-polarised): 2.0 min on 16 vCPUs (Intel Xeon).", "r²SCAN+U single point with independent-particle optics (24 atoms, 108 k-points, 1 k-point for the optics, 60 empty bands, spin-polarised): 1.8 min on 16 vCPUs (Intel Xeon).", "Together these used 85 vCPU-minutes."]}}